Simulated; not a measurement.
{"formula": "CuMg2Nb2O8", "space_group": "C2/c", "property": "electric field gradients and quadrupole couplings", "method": {"name": "r²SCAN+U (U = 3 eV on Cu)", "program": "dft", "known_error": "In our tests on 74 crystals, none a known magnet or with a U, 83 quadrupole couplings lay typically 10% from the measured ones, but small ones can be far off, and in four salts with nearly degenerate d orbitals Fe's Mössbauer splittings were mostly 1.6 to 3 times too large."}, "notes": ["The gradients are for atoms at rest. Vzz is the tensor's principal value of largest size. A coupling is the size of eQVzz/h, for the isotope's tabulated quadrupole moment Q (Stone, IAEA, INDC(NDS)-0833, 2021). A site's number counts its element's sites in the structure's order.", "The gradients are those of the magnetic state, whose order, uneven filling of the orbitals or slight distortion can give a site a gradient or an asymmetry that the structure's symmetry forbids. Where it makes a site's atoms differ, the largest is given. An NQR line leaves out the hyperfine field of that order, which would split it.", "The remaining notes are on the crystal's structure and ground state.", "In our tests on ten oxides and oxychlorides of divalent Cu, the gap in r²SCAN with a U missed measured ones by 0.4 eV on average, and was from 1.0 too narrow to 0.4 too wide.", "r²SCAN+U can choose the wrong magnetic order, or give one to a crystal that really has none."], "caution": "Some of these results are doubtful; see the notes after them.", "structure": {"cell": {"a": 18.893, "b": 5.988, "c": 5.094, "beta": 90.99}, "sites": [["Cu", "4e", 0, 0.1514, 0.25], ["Mg", "8f", 0.2292, 0.1402, 0.2466], ["Nb", "8f", 0.1153, 0.3324, 0.7345], ["O", "8f", 0.0574, 0.1325, 0.5632], ["O", "8f", 0.0716, 0.3895, 0.0683], ["O", "8f", 0.1878, 0.3971, 0.4517], ["O", "8f", 0.1902, 0.145, 0.8793]], "relaxed_in": "r²SCAN+U (U = 3 eV on Cu)", "starting_structure": "a calculated one from the Alexandria database"}, "values": {"sites": {"Cu": {"Vzz_1e21_V_per_m2": 22.3, "asymmetry": 0.0, "Vzz_axis": "towards a neighbouring O", "isotope": "63Cu", "quadrupole_coupling_size_MHz": 119, "highest_NQR_line_MHz": 59.3}, "Mg": {"Vzz_1e21_V_per_m2": 1.39, "asymmetry": 0.47, "isotope": "25Mg", "quadrupole_coupling_size_MHz": 6.7, "highest_NQR_line_MHz": 1.93}, "Nb": {"Vzz_1e21_V_per_m2": 8.15, "asymmetry": 0.21, "isotope": "93Nb", "quadrupole_coupling_size_MHz": 63.1, "highest_NQR_line_MHz": 10.5}, "O1": {"Vzz_1e21_V_per_m2": 3.33, "asymmetry": 0.82, "isotope": "17O", "quadrupole_coupling_size_MHz": 2.06, "highest_NQR_line_MHz": 0.562}, "O2": {"Vzz_1e21_V_per_m2": 3.18, "asymmetry": 0.54, "isotope": "17O", "quadrupole_coupling_size_MHz": 1.97, "highest_NQR_line_MHz": 0.561}, "O3": {"Vzz_1e21_V_per_m2": -2.42, "asymmetry": 0.52, "isotope": "17O", "quadrupole_coupling_size_MHz": 1.5, "highest_NQR_line_MHz": 0.43}, "O4": {"Vzz_1e21_V_per_m2": 2.01, "asymmetry": 0.46, "isotope": "17O", "quadrupole_coupling_size_MHz": 1.25, "highest_NQR_line_MHz": 0.36}}}, "ground_state": {"method": "r²SCAN+U", "program": "dft", "energy_above_hull_meV_per_atom": 53, "magnetic_order": "ferromagnetic", "kind_of_order_is_decided_in_this_method": false}, "notes_on_the_results": {"notes": ["By Löwdin's projections, Cu's d orbitals hold 9.20 electrons, and dxy + dx²−y² − (dxz + dyz)/2 − dz² is +0.74, with z along the axis of Vzz. These counts move charge from anions to cations, so they compare only between sites with like neighbours, and to about 0.03 electron. A positive imbalance makes Vzz more positive, but uneven p orbitals, which aren't counted, often outweigh it.", "Where the asymmetry is near 1, Vzz's sign and axis say little.", "The remaining notes are on the crystal's structure and ground state.", "The magnetic order is undecided, since the lowest states are too close to rank with confidence.", "The electrons with a U may settle in several states, and this is the lowest that a search found in this cell."]}, "run_times": {"this_property": ["r²SCAN+U single point with electric field gradients (26 atoms, 128 k-points, spin-polarised): 47 s on 16 vCPUs (Intel Xeon).", "r²SCAN+U single point (26 atoms, 128 k-points, spin-polarised): 50 s on 16 vCPUs (Intel Xeon).", "Together these used 26 vCPU-minutes."]}}